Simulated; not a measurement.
{"material": "amorphous Zr₆₅N₃₅", "nominal_atomic_percent": {"N": 35.0, "Zr": 65.0}, "how_its_cells_were_made": "The learned potential PET-MAD-S 1.6 cooled 6 melts of about 99 atoms (starting temperature 3600 to 3900 K) at 250 to 760 K/ps, with its pressure corrected to DFT's, to 45% of their starting temperature, and then to 300 K in a few ps. VASP, in r²SCAN at one k-point, without spin, then relaxed each glass's atoms and volume at 0 K. Springs keep nitrogen atoms from pairing while a cell is hot, so a real melt might lose that nitrogen as gas. So fast a quench leaves more disorder than a real glass has, and the composition may really crystallise or unmix.", "cell": "Number 1 of 5. One cell's values scatter about the glass's.", "atoms_in_the_cell": {"N": 34, "Zr": 63}, "structure": {"method": "A learned potential's quench, relaxed in r²SCAN by VASP.", "cubic_cell_side_angstrom": 11.76, "positions_angstrom": {"N": [[0.06, 2.97, 4.42], [9.27, 5.6, 0.29], [4.69, 11.37, 1.99], [10.97, 9.51, 11.46], [8.92, 1.36, 5.74], [6.54, 0.97, 10.68], [6.03, 4.82, 9.02], [3.71, 3.03, 9.06], [10.46, 1.11, 9.34], [11.47, 3.69, 1.26], [5.82, 9.1, 4.89], [9.54, 4.92, 3.55], [8.41, 8.25, 1.19], [8.78, 10.12, 8.11], [3.52, 3.33, 5.94], [6.91, 4.03, 2.09], [6.27, 8.82, 7.83], [2.16, 5.52, 7.03], [4.05, 2.86, 0.59], [0.63, 8.14, 7.54], [9.2, 10.03, 5.0], [2.07, 5.15, 11.11], [2.05, 8.85, 2.71], [10.01, 4.57, 6.73], [11.22, 4.32, 9.81], [11.4, 11.28, 6.87], [8.14, 2.96, 8.77], [2.43, 4.61, 3.01], [1.62, 0.95, 3.5], [1.36, 1.56, 0.6], [5.13, 0.3, 8.12], [11.44, 7.05, 3.68], [7.55, 10.94, 2.55], [2.03, 9.33, 11.32]], "Zr": [[3.27, 8.72, 4.55], [0.67, 0.42, 8.62], [1.64, 4.25, 9.27], [9.67, 3.18, 4.99], [9.78, 6.81, 2.26], [0.51, 8.45, 1.05], [7.15, 6.04, 0.94], [8.08, 4.68, 10.28], [3.24, 1.08, 1.85], [4.77, 10.22, 6.99], [7.81, 8.79, 3.28], [7.55, 9.88, 6.24], [11.63, 1.79, 2.36], [10.76, 9.11, 3.98], [2.73, 7.44, 7.78], [1.64, 10.11, 6.58], [2.86, 1.7, 10.59], [10.59, 9.28, 7.07], [6.45, 11.53, 0.8], [4.65, 4.31, 2.36], [6.84, 8.85, 11.61], [4.26, 4.59, 7.63], [2.35, 2.79, 4.22], [3.5, 1.53, 7.33], [0.78, 7.15, 5.54], [2.62, 7.2, 10.76], [0.12, 4.85, 3.28], [9.15, 3.81, 1.6], [1.18, 10.73, 3.17], [5.44, 3.02, 5.05], [6.8, 10.97, 9.12], [0.51, 8.85, 9.64], [7.54, 4.6, 7.33], [4.74, 6.98, 0.66], [9.65, 7.67, 11.14], [0.62, 4.15, 6.3], [4.47, 4.5, 10.73], [6.29, 2.7, 0.49], [2.42, 6.71, 2.41], [2.01, 3.75, 0.95], [7.33, 5.2, 3.85], [8.58, 1.5, 10.59], [11.56, 5.47, 11.63], [8.28, 7.94, 8.47], [3.36, 5.51, 4.98], [9.73, 6.31, 5.43], [5.99, 2.36, 9.11], [8.82, 0.12, 3.96], [3.23, 10.34, 9.74], [0.17, 0.91, 5.38], [6.07, 7.25, 6.08], [5.28, 7.58, 3.17], [9.49, 0.36, 7.49], [3.46, 9.71, 1.22], [6.77, 1.05, 6.43], [5.58, 7.11, 9.18], [0.91, 11.28, 11.75], [9.59, 10.21, 1.28], [11.48, 2.42, 11.03], [11.01, 6.16, 8.3], [10.26, 3.15, 8.36], [9.88, 10.62, 9.97], [5.68, 11.02, 3.85]]}}, "density": {"method": "The volume that VASP's r²SCAN gave after the learned potential's quench.", "known_error": "Against 31 measured amorphous metals it was 3% high on average, and its root-mean-square error in a change was 9%.", "g_per_cm3": 6.35}, "resistivity": {"method": "Calculated by the Kubo–Greenwood formula, in r²SCAN without spin, by our plane-wave PAW DFT code, at 500 eV on a shifted 3×3×3 mesh. The formula's delta function is broadened to a half-width of 0.1 eV at 1/e of its height. The conductivity is averaged over the axes. The structure is VASP's relaxed one, with no thermal motion, so the temperature enters only by the Fermi function. Spin–orbit coupling, localisation beyond the cell, and a real sample's impurities, voids and surfaces are left out.", "known_error": "It narrowly missed our bar on 93 measured amorphous metals with under 40% of Mn, Fe and Co. It was about 10% low on average, and the root-mean-square error of the logarithm was 26% (32% among films), against 53% for one constant. By a split made afterwards, the 71 that are based on transition metals give 21% against 28%, with 83% of clearly different pairs in the right order, where our bar is 85%. All ten that measure over 300 µΩ cm came out at 0.4 to 0.7 of that. Only one of the 93 held nitrogen, and none was a boride or phosphide of an early transition metal.", "cautions": ["Some of these results are doubtful; see the notes after them."], "at_300_k_microohm_cm": 249.0, "at_other_broadenings_microohm_cm": {"0.05 eV": 246.0, "0.2 eV": 248.0, "0.4 eV": 235.0}, "notes_on_the_results": {"cautions": ["In this cell, Bragg reflections are stronger than in most of our glasses, and such partial order can lower the resistivity.", "The ten checked alloys that were calculated at over 200 µΩ cm came out at 0.5 to 1.4 of their measured values, and mostly too low."]}}, "density_of_states": {"method": "Our sums over the same levels, in r²SCAN without spin, by our plane-wave PAW DFT code, each broadened by exp(−x²/s²) with s = 0.15 eV, and counting both spins.", "known_error": "It wasn't checked against measurements. A measured Sommerfeld coefficient is larger than the bare one, by the electrons' coupling to vibrations and spins.", "at_the_fermi_level_per_ev_and_atom": 0.55}, "run_times": ["r²SCAN ground state and Kubo–Greenwood sums in our DFT code (97 atoms): 172 s on 16 vCPUs (AMD EPYC)."]}